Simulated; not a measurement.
{"formula": "LiUI4Br2", "space_group": "C2/m", "property": "Bader charges", "method": {"name": "r²SCAN+rVV10, with Bader's analysis of the density", "program": "our DFT code", "known_error": "In our tests on over 100 crystals, our DFT code's and VASP's mean charges of an element differed by 0.01 e in the median, and by about 0.3 e at most, in perchlorates, where our DFT code's match a calculation with all the electrons."}, "notes": ["A Bader charge is not an oxidation state: in a salt it's usually smaller, and in an alloy it also counts how the atoms share the space.", "Our own script averages the atoms' charges, and gives any maximum of the density on a bond between two like atoms of a non-metal or metalloid to those atoms.", "The values leave out spin–orbit coupling.", "The remaining notes are on the crystal's structure and ground state.", "A partly filled 5f shell has several states in r²SCAN, and a calculation can end in one that is up to 0.1 eV per atom above the lowest, with another gap and another ranking of the magnetic orders.", "The ground state's moments on uranium are the spins alone, without the orbital moments that spin–orbit coupling brings. The real moments on uranium, and their order, may be quite different, or they may vanish.", "r²SCAN puts the filled 5f levels of uranium too high and the empty ones too low, so the real gap may be much wider than r²SCAN's, as it was by 1.5 to 2 eV in our tests of three dioxides.", "r²SCAN+rVV10 can choose the wrong magnetic order, or give one to a crystal that really has none."], "values": {"mean_charges_e": {"Li": 0.9, "U": 2.05, "I": -0.46, "Br": -0.56}, "mean_basin_volumes_Å3": {"Li": 3.9, "U": 19.7, "I": 49.2, "Br": 39.5}}, "structure": {"cell": {"a": 6.886, "b": 12.658, "c": 6.923, "beta": 94.25}, "sites": [["Li", "2a", 0, 0, 0], ["U", "2c", 0, 0, 0.5], ["I", "8j", 0.1856, 0.1601, 0.755], ["Br", "4i", 0.2995, 0, 0.2704]], "relaxed_in": "r²SCAN+rVV10", "starting_structure": "a calculated one, made by putting other elements into a structure from the Materials Project or the Crystallography Open Database and relaxing it with the learned potential PET-OMat"}, "ground_state": {"method": "r²SCAN+rVV10", "program": "our DFT code", "energy_above_hull_meV_per_atom": 12, "magnetic_order": "antiferromagnetic"}, "run_times": {"this_property": ["Our DFT code, r²SCAN+rVV10 single point with Bader charges (16 atoms, 72 k-points, spin-polarised): 99 s on 16 vCPUs (Intel Xeon)."]}}